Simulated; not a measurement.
{"title": "A matched pair for the selective deposition of Mo: MoCl₅, with BuNH₂ as the inhibitor, on Mo(110) and on SiO₂", "precursor": "MoCl₅ [molybdenum pentachloride]", "inhibitor": "BuNH₂ [butylamine]", "co-reactant": "H₂ [hydrogen]", "series": ["Selective deposition: MoCl₅ [molybdenum pentachloride], after each inhibitor, on two surfaces. The first is bare Mo(110), and the second is amorphous SiO₂ with 4.1 OH per nm²"], "method": "Plane-wave PAW DFT, on periodic slabs. Learned potentials quenched any glass and proposed the poses and paths, and r²SCAN+rVV10 refined the lowest, so it gives the structures, bond lengths and charges. The other functionals' energies are single points on those structures, with hybrids only where the slab has a gap. A lower pose or path may exist, and only a few sorts of first reaction were searched. On a layer those were up to three sorts at what is left of the surface, and one attack on the inhibitor.", "known_errors": "Such calculations failed our test of whether they predict a measured selectivity. A kinetic rule, which we fixed beforehand, turned their energies into a call of growth on one surface, on the other, or with no selectivity. It was right for 22 of 50 published cases (44%), where always saying “no selectivity” is right for 25. Of the 25 selective cases it got 6 and had 3 backwards, and it called 9 of the other 25 selective. Where all the functionals agreed it was right for 19 of 38. On 24 further cases it got 11, as does that same guess. This tests the slabs, the energies and that rule together, and says nothing of any one energy's accuracy. The simpler comparisons of rates that are given here weren't tested themselves, and neither they nor the methods' agreement should be read as a forecast of whether or where a film grows. Each surface is one small, ideal patch, which is taken to stay as it is. A rate is that of the most reactive site that was found, however scarce, so a face with few such sites can seem as reactive as one with many. Steps, grain boundaries, dirt, later reactions, the precursor's decomposition in the gas and the growth of nuclei are left out, so a ratio of first steps' rates isn't a film's selectivity. This method's transition states missed our check against measurements: r²SCAN+rVV10 put 18 of 19, mostly of small molecules on silicon and metals, lower against the gas than experiments do, and was off by 0.38 eV on average (76% of their mean size, or 3.7 decades in a rate at 250 °C), and rev-vdW-DF2 by 0.30 eV (59%). A second check judged r²SCAN+rVV10's mean errors by pass marks that we fixed beforehand. Its measurements are mostly of small molecules, and its desorptions mostly of weakly bound ones, near 200 K. The 55 free-energy barriers to desorption from metals were 22% off, mostly too high, which passes, but is no better than guessing one value for all (rev-vdW-DF2 was 30% off, mostly too low, and misses). Without Au and Ag r²SCAN+rVV10's error is 32%, which would miss. The 31 on bare oxides and graphite were 18% off, which passes (rev-vdW-DF2 was 29% off, and misses). The 20 prefactors of desorption were 1.5 decades off, mostly too high, which only just passes, but is no better than guessing one value for all. The 16 free-energy barriers to a first reaction on metals were 26% off, mostly too low, which misses (rev-vdW-DF2 was 26% off, mostly too low, and misses). The 14 free-energy barriers to a layer's decomposition on metals were 51% off, mostly too high, which misses, and is no better than guessing one value for all (rev-vdW-DF2 was 50% off, and misses). The worst was four times too high, in a perfect layer that left its fragments no free site, and 3 more layers gave no value. The 10 chances that a precursor reacts at a collision were 4.2 decades off, too high in 8, which misses, and is no better than guessing one value for all (rev-vdW-DF2 was 4.0 decades off, too high in 8, and misses). About half of those references are our estimates from the dose that saturates a face, whereas the calculation is for its best site. The 12 chances that H₂ or CH₄ reacts at a collision with a metal were 1.6 decades off, too high in 12, which passes (rev-vdW-DF2 was 1.0 decades off, too high in 10, and passes). The 43 full layers' densities were 27% off, which misses. On metals the outcome was right for 42 of 43 molecules that react on heating, and 18 of 27 that leave whole, which misses. Another 5 of its slowest cases hadn't ended. No rate was checked for a precursor of Mo, Ru or Hf, on a native oxide, or for any precursor on a layer. The SiO₂ slab isn't in its lowest form. The values here count from the slab as it was prepared, unless they say otherwise.", "definitions": "Energies are electronic ones, in eV, with no zero-point term. A binding energy, a top and a reaction energy count from the surface and the molecule apart, and are negative where they lie lower. A reaction's top is its highest saddle, or what stands in for one, and its products may lie higher still. Its barrier is that top above the whole molecule's bound state, as it's given. No barrier was searched between that state and the gas or a path's start, so the desorption barrier is taken as the binding's size. A reaction's values are those of the site where its path was followed, and its product may lie lower at another. A table of the fastest reaction's rates takes each method's own fastest at each temperature. But on a layer each reaction's way in from the gas was followed too, and gives the top where it's the harder step. A layer's loss counts from the intact layer, with any co-reactant apart. It's that of one of the better-held molecules, so a weaker one may go sooner, and the last ones later. A method that has no value for it is given r²SCAN+rVV10's in the fates. Those and the uptakes are a freshly dosed layer's, before any co-reactant. A star marks what is bound to the surface, and ·H a molecule or ligand that has taken up a hydrogen.", "rates": {"about": "Rates are by transition-state theory, from each named method's energies on r²SCAN+rVV10's structures, with a value for each temperature. The spread is the range of the methods' logarithms. rev-vdW-DF2 and optB88-vdW are close kin, so their agreement shows little. Gases are ideal, with their translation, rigid rotation, symmetry number and spin. Calculated vibrations are r²SCAN+rVV10's harmonic ones, of the whole molecule and of the surface's light atoms that it engages. A small imaginary one counts as real, and any under 50 cm⁻¹ is raised to that. Vibrations from the clean face are r²SCAN+rVV10's harmonic ones for the same sort of state without the inhibitor, so they leave out any entropy that crowding takes. Estimated vibrations come from a rule of ours, which turns a gas's rigid motions into soft vibrations and is fitted to calculated ones, so their prefactors are only typical ones. On 919 calculated states, most of them outside that fit, it misses the free energy's thermal part by 12% on average (about 13-fold in a rate at 280 °C), and by far more with bulky ligands, so it's shifted to match a like calculated state where there is one. Every site is taken to cover 0.2 nm², to match the calculated one, to ignore its neighbours and to trap each molecule that strikes it while it's empty. Desorption follows from that by detailed balance. “At once” marks a constant over kT/h, about 10¹³ s⁻¹, where this theory fails and no spread is given. A reaction's rate is how fast an unreacted site is converted for good, if that were its only reaction. A product can fall back until its by-product leaves, or until a further step uses it up, which is assumed to take a second. Only the time that a site spends unreacted is counted, unless a reaction's note says otherwise, so a rate can exceed that step's. A reaction with no barrier, whose product lies below the bound molecule, is taken straight from the gas, with no wait as that molecule, so its rate is an upper limit. A layer's group that leaves as a molecule counts as lost only once it's in the gas. An H atom that splits off an arriving molecule on a metal is assumed not to return. The rate includes the wait for a molecule, so it can't exceed the collisions, and methods that all reach that limit may still differ on the barrier. Tunnelling, other conformers and a weakly bound molecule's free gliding are left out, so the spread isn't the whole error. These are single steps on an ideal face, and not rates of growth.", "celsius": [250, 400, 550], "pressures_Pa": {"precursor": 10, "inhibitor": 100, "co-reactant": 100}}, "surfaces": {"Mo(110)": {"is": "bare Mo(110)", "work_function_eV": {"r²SCAN+rVV10": 4.74}}, "SiO₂": {"is": "amorphous SiO₂ with 4.1 OH per nm²", "note": "This is one patch of 1.5 nm² of one glass, whose sites differ from each other and from other patches'. It has strained small rings, and hollows about 5 Å deep.", "slab's_band_edges_from_the_vacuum_eV": {"r²SCAN+rVV10": {"highest_filled": -8.15, "lowest_empty": -1.93}, "HSE06-D3(BJ)": {"highest_filled": -9.09, "lowest_empty": -1.75}}}}, "precursor_on_the_clean_surfaces": {"Mo(110)": {"cell": "1.12 nm², 64 atoms before the gas, 3×3 k-points and 510 eV", "doubts": ["Some of these results are doubtful; see the notes after them."], "whole_molecule": {"held_by": "4 bonds between its Mo and the face's Mo and 8 bonds between its Cl and the face's Mo", "shortest_distances_Å": {"its Mo to the face's Mo": 2.58, "its Cl to the face's Mo": 2.41}, "its_most_stretched_bond": "Mo–Cl, by 16%", "bader_charge_of_the_bound_molecule_e": -1.8, "binding_energy_eV": {"r²SCAN+rVV10": -6.78, "rev-vdW-DF2": -6.31, "optB88-vdW": -6.23, "spread": "0.55 eV (8%)"}, "vibrations": "calculated", "desorption": {"log10_prefactor_per_second_at_400_C": 17.4, "log10_rate_constant_per_second": {"r²SCAN+rVV10": [-46.6, -32.3, -23.3], "rev-vdW-DF2": [-42.0, -28.8, -20.4], "optB88-vdW": [-41.3, -28.2, -19.9], "spread": [5.3, 4.1, 3.4]}}}, "fastest_reaction_by_r²SCAN+rVV10_at_400_C": {"equation": "MoCl₅ → MoCl₄* + Cl*", "doubts": ["Some of these results are doubtful; see the notes after them."], "sort": "scission of its Mo–Cl bond", "bader_charge_of_the_gas's_atoms_at_its_end_e": -2.19, "reaction_energy_eV": {"r²SCAN+rVV10": -7.56, "rev-vdW-DF2": -6.98, "optB88-vdW": -6.85, "spread": "0.71 eV (9%)"}, "vibrations": "calculated", "notes_on_the_results": {"doubts": ["No barrier was found on the path to its product, so its rate is an upper limit."]}}, "notes_on_the_results": {"doubts": ["The search for poses also met a reacted state (MoCl₅ → MoCl₃* + Cl* + Cl*) at about -7.7 eV in r²SCAN+rVV10, below the bound molecule and every product on the surface that is given. No path to it is given, so the molecule may be held more firmly than these values and rates suggest."]}}, "SiO₂": {"cell": "1.45 nm², 101 atoms before the gas, 1×1 k-points and 540 eV", "whole_molecule": {"held_by": "1 bond between its Mo and the face's O and 1 hydrogen bond between its Cl and the face's H", "shortest_distances_Å": {"its Mo to the face's O": 2.28, "its Cl to the face's H": 2.11}, "bader_charge_of_the_bound_molecule_e": -0.04, "binding_energy_eV": {"r²SCAN+rVV10": -1.08, "rev-vdW-DF2": -0.9, "optB88-vdW": -1.18, "HSE06-D3(BJ)": -1.15, "spread": "0.28 eV (26%)"}, "vibrations": "calculated", "desorption": {"log10_prefactor_per_second_at_400_C": 17.6, "log10_rate_constant_per_second": {"r²SCAN+rVV10": [8.3, 10.4, 11.7], "rev-vdW-DF2": [10.0, 11.7, 12.8], "optB88-vdW": [7.4, 9.7, 11.1], "HSE06-D3(BJ)": [7.6, 9.9, 11.3], "spread": [2.6, 2.0, 1.7]}}}, "fastest_reaction_by_r²SCAN+rVV10_at_400_C": {"equation": "O–H* + MoCl₅ → O–MoCl₄* + HCl", "doubts": ["Some of these results are doubtful; see the notes after them."], "sort": "exchange of its Cl with the face's O–H", "lengths_at_its_top_Å": {"O–H, parting": 1.83, "H–Cl, forming": 1.31, "Mo–O, forming": 1.96}, "reaction_energy_with_the_by_product_in_the_gas_eV": {"r²SCAN+rVV10": -0.2, "rev-vdW-DF2": -0.15, "optB88-vdW": -0.4, "HSE06-D3(BJ)": -0.35, "spread": "0.25 eV (125%)"}, "the_same_with_the_product_settled_to_a_lower_form_which_the_rates_do_not_use_eV": {"r²SCAN+rVV10": -0.67, "rev-vdW-DF2": -0.5, "optB88-vdW": -0.65, "HSE06-D3(BJ)": -0.72, "spread": "0.22 eV (33%)"}, "desorption_barrier_of_the_by_product_eV": {"r²SCAN+rVV10": 0.34, "rev-vdW-DF2": 0.31, "optB88-vdW": 0.4, "HSE06-D3(BJ)": 0.37, "spread": "0.09 eV (26%)"}, "vibrations": "calculated", "log10_prefactor_per_second_at_400_C": 13.3, "notes_on_the_results": {"doubts": ["Another proposed path, which might be lower, came to nothing in DFT."]}}, "other_reactions": [{"equation": "MoCl₅ → MoCl₄* + Cl*", "no_result": "DFT followed it, but its top, its product or its rate was unsound, so its values are left out. As calculated it wasn't clearly faster than those that are given, though it might be."}]}}, "inhibitor_on_the_clean_surfaces": {"Mo(110)": {"cell": "1.12 nm², 64 atoms before the gas, 3×3 k-points and 510 eV", "whole_molecule": {"held_by": "1 bond between its N and the face's Mo", "shortest_distances_Å": {"its N to the face's Mo": 2.3}, "bader_charge_of_the_bound_molecule_e": -0.02, "binding_energy_eV": {"r²SCAN+rVV10": -1.66, "rev-vdW-DF2": -1.5, "optB88-vdW": -1.57, "spread": "0.16 eV (10%)"}, "vibrations": "calculated", "desorption": {"log10_prefactor_per_second_at_400_C": 17.6, "log10_rate_constant_per_second": {"r²SCAN+rVV10": [2.6, 5.9, 8.0], "rev-vdW-DF2": [4.1, 7.1, 9.0], "optB88-vdW": [3.5, 6.7, 8.6], "spread": [1.5, 1.2, 1.0]}}}, "fastest_reaction_by_r²SCAN+rVV10_at_400_C": {"equation": "BuNH₂ → C₄H₁₀N* + H*, by C–H scission", "doubts": ["Some of these results are doubtful; see the notes after them."], "sort": "scission of one of its C–H bonds", "lengths_at_its_top_Å": {"C–H, parting": 1.52}, "bader_charge_of_the_gas's_atoms_at_its_end_e": -1.0, "reaction_energy_eV": {"r²SCAN+rVV10": -2.13, "rev-vdW-DF2": -1.86, "optB88-vdW": -1.8, "spread": "0.33 eV (15%)"}, "vibrations": "calculated", "log10_prefactor_per_second_at_400_C": 12.5, "notes_on_the_results": {"doubts": ["By r²SCAN+rVV10 at 400 °C its H could return within a second, so its rate holds only if that H is carried off."]}}, "other_reactions": [{"equation": "BuNH₂ → C₄H₁₀N* + H*, by N–H scission", "r²SCAN+rVV10": {"reaction_energy_eV": -2.54}}]}, "SiO₂": {"cell": "1.45 nm², 101 atoms before the gas, 1×1 k-points and 540 eV", "whole_molecule": {"held_by": "1 hydrogen bond between its N and the face's H and 1 hydrogen bond between its H and the face's O", "shortest_distances_Å": {"its N to the face's H": 1.41, "its H to the face's O": 2.0}, "bader_charge_of_the_bound_molecule_e": 0.14, "binding_energy_eV": {"r²SCAN+rVV10": -1.31, "rev-vdW-DF2": -1.29, "optB88-vdW": -1.5, "HSE06-D3(BJ)": -1.35, "ωB97M-V": -1.23, "spread": "0.27 eV (21%)"}, "vibrations": "calculated", "desorption": {"log10_prefactor_per_second_at_400_C": 18.1, "log10_rate_constant_per_second": {"r²SCAN+rVV10": [6.2, 8.9, 10.6], "rev-vdW-DF2": [6.5, 9.1, 10.7], "optB88-vdW": [4.4, 7.5, 9.4], "HSE06-D3(BJ)": [5.8, 8.6, 10.3], "ωB97M-V": [7.0, 9.5, 11.1], "spread": [2.6, 2.0, 1.7]}}}, "fastest_reaction_by_r²SCAN+rVV10_at_400_C": {"equation": "OH* + BuNH₂ → C₄H₁₀N* + H₂O", "doubts": ["Some of these results are doubtful; see the notes after them."], "sort": "condensation of its N–H with the face's O–H group", "lengths_at_its_top_Å": {"N–H, parting": 1.24, "O–H, parting": 1.53, "Si–N, forming": 1.81, "H–O, forming": 1.24}, "reaction_energy_with_the_by_product_in_the_gas_eV": {"r²SCAN+rVV10": 0.26, "rev-vdW-DF2": 0.23, "optB88-vdW": 0.15, "HSE06-D3(BJ)": 0.19, "ωB97M-V": 0.23, "spread": "0.11 eV (42%)"}, "the_same_with_the_product_settled_to_a_lower_form_which_the_rates_do_not_use_eV": {"r²SCAN+rVV10": 0.15, "rev-vdW-DF2": 0.1, "optB88-vdW": -0.06, "HSE06-D3(BJ)": 0.05, "ωB97M-V": 0.1, "spread": "0.21 eV (140%)"}, "desorption_barrier_of_the_by_product_eV": {"r²SCAN+rVV10": 0.5, "rev-vdW-DF2": 0.47, "optB88-vdW": 0.53, "HSE06-D3(BJ)": 0.46, "ωB97M-V": 0.46, "spread": "0.07 eV (14%)"}, "vibrations": "calculated", "log10_prefactor_per_second_at_400_C": 12.5, "notes_on_the_results": {"doubts": ["Another proposed path, which might be lower, came to nothing in DFT."]}}, "other_reactions": [{"equation": "BuNH₂ → C₄H₁₀N* + H*, by N–H scission, opening one of the face's Si–O bonds", "r²SCAN+rVV10": {"reaction_energy_eV": -0.61}, "notes_on_the_results": {"doubts": ["At 400 °C its product mostly falls back."]}}]}}, "inhibitor_layers": {"Mo(110)": {"form": "a layer of C₄H₁₀N from BuNH₂, held by N–Mo bonds (BuNH₂ → C₄H₁₀N* + ½ H₂)", "molecules_in_the_cell": 9, "molecules_per_nm2": 5.9, "height_Å": 7.3, "bonds_to_the_face": {"N–Mo": {"for_each_molecule": 2.0, "mean_Å": 2.19}}, "share_of_the_face_hidden_from_above": 1.0, "widest_opening_from_above_Å": 0.1, "widest_opening_with_one_missing_Å": 0.8, "energy_of_adding_the_first_eV": {"r²SCAN+rVV10": -1.77, "rev-vdW-DF2": -1.66, "optB88-vdW": -1.71, "spread": "0.11 eV (6%)"}, "loss_by_heat": {"equation": "C₄H₁₀N* → C₄H₉* + HN*", "doubts": ["Some of these results are doubtful; see the notes after them."], "reaction_energy_eV": {"r²SCAN+rVV10": -0.58, "rev-vdW-DF2": -0.39, "optB88-vdW": -0.3, "spread": "0.28 eV (48%)"}, "vibrations": "calculated and estimated", "log10_rate_of_crossing_its_top_per_molecule_per_second": {"r²SCAN+rVV10": [1.2, 4.1, 5.9], "rev-vdW-DF2": [1.8, 4.5, 6.2], "optB88-vdW": [1.5, 4.3, 6.0], "spread": [0.6, 0.4, 0.3]}, "notes_on_the_results": {"doubts": ["In C₄H₁₀N* → C₄H₉* + HN* nothing was followed to the gas. Its products were reached by no joined path, and may still lie far above their lowest places. So the molecule may decompose nearly as fast as it crosses that top.", "Its reaction energy is that of a lower form of the product, to which no way was calculated.", "The layer is crowded, in that its weakest molecule gains 0.5 eV less than a lone one in r²SCAN+rVV10. Any one molecule's loss can relieve that, so a fast loss may only thin the layer.", "The products of C₄H₁₀N* → C₄H₉* + HN* were found at another of the layer's molecules than its top, and are listed with the first one's numbers."]}}}, "SiO₂": {"form": "a layer of C₄H₁₀N from BuNH₂, held by N–Si bonds, in place of some of the face's OH (BuNH₂ + OH* → C₄H₁₀N* + H₂O)", "molecules_in_the_cell": 5, "molecules_per_nm2": 3.4, "height_Å": 3.7, "bonds_to_the_face": {"N–Si": {"for_each_molecule": 1.0, "mean_Å": 1.7}}, "hydrogen_bonds": {"the face's O–H to its N": {"for_each_molecule": 0.2, "mean_Å": 1.83}, "its N–H to the face's O": {"for_each_molecule": 0.2, "mean_Å": 1.93}}, "share_of_the_face_hidden_from_above": 0.85, "widest_opening_from_above_Å": 2.6, "widest_opening_with_one_missing_Å": 2.5, "face's_protons_left_in_the_cell": {"O–H": 1}, "energy_of_adding_the_first_eV": {"r²SCAN+rVV10": 0.05, "rev-vdW-DF2": -0.01, "optB88-vdW": -0.16, "HSE06-D3(BJ)": -0.09, "ωB97M-V": -0.04, "spread": "0.21 eV"}, "notes_on_the_results": {"doubts": ["By r²SCAN+rVV10 this form wouldn't be taken up in 100 s at 100 Pa and then stay for a second, between 100 and 300 °C, so the layer may not form.", "At 200 °C, with the inhibitor at 100 Pa and what it gives off at 0.1 Pa, this layer's free energy is about 0.4 eV a cell above that of a layer of 1 molecule, by r²SCAN+rVV10 and a lone molecule's thermal terms. So it would fill only with more of the inhibitor, or less of that gas."]}}}, "precursor_on_a_full_layer": {"Mo(110)": {"note": "These take the layer as given, though r²SCAN+rVV10 doesn't show it to stay at 250 or 400 or 550 °C.", "cell": "1.54 nm², with 223 atoms in the slab and its layer, 2×2 k-points and a cutoff of 510 eV", "doubts": ["Some of these results are doubtful; see the notes after them."], "not_searched": ["The products of scission of its Mo–Cl bond didn't keep their bonds as DFT relaxed them."], "whole_molecule": {"held_by": "the charge that it has traded with the surface, with no bond or hydrogen bond, going by distances", "shortest_distances_Å": {"its Mo to an inhibitor's H": 2.78}, "height_of_its_Mo_above_the_undisturbed_layer's_highest_heavy_atom_Å": 2.7, "bader_charge_of_the_bound_molecule_e": -0.69, "binding_energy_eV": {"r²SCAN+rVV10": -1.67, "rev-vdW-DF2": -1.32, "optB88-vdW": -1.56, "spread": "0.35 eV (21%)"}, "vibrations": "estimated", "desorption": {"log10_prefactor_per_second_at_400_C": 16.8, "log10_rate_constant_per_second": {"r²SCAN+rVV10": [2.1, 5.4, 7.5], "rev-vdW-DF2": [5.5, 8.0, 9.6], "optB88-vdW": [3.2, 6.3, 8.2], "spread": [3.4, 2.6, 2.1]}}}, "notes_on_the_results": {"doubts": ["The whole precursor binds more strongly once it has entered between the inhibitors, which is listed as a reaction.", "The bound precursor is partly or wholly an ion, with no bond to the face or the layer. Such ions repel, so this binding holds only for about one to a cell, and doesn't show that they would fill the sites. No hybrid checked that transfer of charge, which semilocal functionals tend to overstate."]}}, "SiO₂": "It wasn't calculated, since this layer isn't shown to stay at any of these temperatures, by any of the methods."}, "precursor_on_a_layer_with_one_molecule_missing": {"Mo(110)": {"note": "These take the layer as given, though r²SCAN+rVV10 doesn't show it to stay at 250 or 400 or 550 °C.", "cell": "1.54 nm², with 208 atoms in the slab and its layer, 2×2 k-points and a cutoff of 510 eV", "doubts": ["Some of these results are doubtful; see the notes after them."], "whole_molecule": {"held_by": "the charge that it has traded with the surface, with no bond or hydrogen bond, going by distances", "shortest_distances_Å": {"its Cl to an inhibitor's H": 2.66}, "height_of_its_Mo_above_the_undisturbed_layer's_highest_heavy_atom_Å": 1.6, "bader_charge_of_the_bound_molecule_e": -0.79, "binding_energy_eV": {"r²SCAN+rVV10": -1.99, "rev-vdW-DF2": -1.58, "optB88-vdW": -1.83, "spread": "0.41 eV (21%)"}, "vibrations": "estimated", "desorption": {"log10_prefactor_per_second_at_400_C": 16.8, "log10_rate_constant_per_second": {"r²SCAN+rVV10": [-1.0, 3.0, 5.5], "rev-vdW-DF2": [3.0, 6.1, 8.1], "optB88-vdW": [0.6, 4.2, 6.5], "spread": [4.0, 3.1, 2.6]}}}, "other_reactions": [{"doubts": ["Some of these results are doubtful; see the notes after them."], "r²SCAN+rVV10": {"reaction_energy_eV": -5.47}, "notes_on_the_results": {"doubts": ["Its top is a constrained structure, and no saddle.", "At 400 °C its product mostly returns to that minimum, so that wait rests on the assumed further step, and would be shorter if that is quicker.", "Its top is a structure with the whole precursor held where its way in between the inhibitors was hardest in the learned potential. That top, and so the barrier, are those of getting in between the inhibitors, and not of the change in bonds.", "Other bonds changed too, or an inhibitor was pushed up, and the energies include that."]}}], "notes_on_the_results": {"doubts": ["The whole precursor binds more strongly once it has entered between the inhibitors, which is listed as a reaction.", "The bound precursor is partly or wholly an ion, with no bond to the face or the layer. Such ions repel, so this binding holds only for about one to a cell, and doesn't show that they would fill the sites. No hybrid checked that transfer of charge, which semilocal functionals tend to overstate."]}}, "SiO₂": "It wasn't calculated, since this layer isn't shown to stay at any of these temperatures, by any of the methods."}, "comparison": {"about": "These are calculated steps on ideal slabs, and no forecast of whether or where a film grows, even where the methods agree. A rule that we built on such steps called 22 of 50 published cases of selective deposition rightly (44%), where always saying “no selectivity” gets 25. What follows comes from the same states as the rates above. The precursor's uptake is how often an empty site gains it for at least a second. Where the bound molecule stays that long, every collision is assumed to count, less any that a calculated saddle before that state turns back. Otherwise it's the collisions times the chance of its likeliest reaction that leaves its central atom there. It has a range where a product can fall back or carry that atom off, or where the whole molecule, if it ignored its neighbours, would fill most sites but leaves within a second, as the further step that uses that state up takes a second or no time. Where r²SCAN+rVV10 has a by-product leave within that second, its calculated exit is the further step, and gives no range. By our own criterion the inhibitor stays where a lone molecule takes the layer's form within 100 s at 100 Pa, and then can't return to the gas within a second. A form that loses an H to a metal, or an acidic one to a bare metallic nitride's N or a metal's adsorbed O (whose hop to the metal is assumed), stays instead unless it's over 0.2 eV uphill in free energy, with that H adsorbed or gone as H₂ at 0.1 Pa, and always where we lack the H's energy. The layer is then taken to be complete, unless heat removes one of its molecules, or takes one over the top of a scission on a metal (other than a β hydrogen's), within a second, which may only thin it, and the precursor then has no rate. Nor has it where a form that wouldn't last crosses such a top, or loses one of two fragments other than H, sooner than it returns to the gas. Otherwise, where no form stays the surface is taken to be clean, though a few molecules may still break there, and where only another form does, whose layer wasn't calculated, the precursor has no rate. A layer is full by our own cut-off on what a further molecule gains, and a missing molecule's site is as it was before the inhibitor came. Further bonds, cross-links and reactions of a molecule's leftover ligands are left out, and only a few sorts of loss were searched. A form that has given off a by-product is assumed not to return, though on a hydroxylated oxide it might, by taking a neighbouring OH's proton.", "the_inhibitor's_fate": {"Mo(110)": {"r²SCAN+rVV10": ["thins or decomposes", "thins or decomposes", "thins or decomposes"], "rev-vdW-DF2": ["thins or decomposes", "thins or decomposes", "thins or decomposes"], "optB88-vdW": ["thins or decomposes", "thins or decomposes", "thins or decomposes"]}, "SiO₂": {"r²SCAN+rVV10": ["reacts too slowly to stay", "reacts too slowly to stay", "reacts too slowly to stay"], "rev-vdW-DF2": ["reacts too slowly to stay", "reacts too slowly to stay", "reacts too slowly to stay"], "optB88-vdW": ["reacts too slowly to stay", "reacts too slowly to stay", "reacts too slowly to stay"], "HSE06-D3(BJ)": ["reacts too slowly to stay", "reacts too slowly to stay", "reacts too slowly to stay"], "ωB97M-V": ["reacts too slowly to stay", "reacts too slowly to stay", "reacts too slowly to stay"]}}, "log10_of_the_precursor's_uptake_on_Mo(110)_over_that_on_SiO₂": {"without the inhibitor": {"r²SCAN+rVV10": [1.0, 1.8, 2.2], "rev-vdW-DF2": [2.0, 2.5, 2.8], "optB88-vdW": [0.0, 0.4, 1.0], "spread": [2.0, 2.1, 1.8]}}, "at_400_C": {"the inhibitor": "By r²SCAN+rVV10, on Mo(110) the inhibitor thins or decomposes, and on SiO₂ it reacts too slowly to stay. On Mo(110) heat breaks up a better-held molecule of the layer in very roughly 10^-4 s (C₄H₁₀N* → C₄H₉* + HN*, -0.6 eV), though its fragments may rejoin. What that leaves can differ from the calculated gap. On SiO₂ the inhibitor would react in about 10^3.2 s, so a longer dose or a slightly lower barrier would leave some of it.", "without the inhibitor": "By r²SCAN+rVV10, on Mo(110) the precursor binds by 6.8 eV and stays, and is assumed to be taken up at every collision, which is an upper limit, as any barrier on its way in is left out. On SiO₂ the precursor is taken up by reacting (O–H* + MoCl₅ → O–MoCl₄* + HCl), at about 10^2 s⁻¹. On SiO₂ that reaction may have an easier way than the one that is given, so the rate may be too low. Its calculated uptake is at least tenfold faster on Mo(110) by r²SCAN+rVV10 and rev-vdW-DF2, but within tenfold on the two by optB88-vdW. It's over 1 s⁻¹ on both by all 3 methods."}}, "run_times": {"about": "Measured hours of all the calculations that this pair draws on, most of which other records share. A card is a GPU.", "programs": ["dft", "dft", "PET-MAD-S 1.6.0", "simple-dftd3 1.7"], "r²SCAN+rVV10": {"core_hours": 2703.25}, "rev-vdW-DF2": {"core_hours": 297.09}, "optB88-vdW": {"core_hours": 253.67}, "HSE06-D3(BJ)": {"core_hours": 2.72, "card_hours": 0.15}, "ωB97M-V": {"core_hours": 20.8, "card_hours": 0.12}, "searches, and other runs": {"core_hours": 694.81, "card_hours": 0.26}}}